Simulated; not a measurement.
{"reaction": "WMe5 → WMe4 + Me", "what": "Loss of Me from pentamethyltungsten as a radical, in the gas", "ligands": {"Me": "methyl"}, "about": "Each species is calculated as one uncharged molecule in vacuum, in its lowest form found, whatever its form in a real solid, liquid or vapour. Molecules are chosen to fill series, and some have never been made.", "series": ["Loss of Me from MMe5 as a radical, in the gas", "Loss of X from WX5 as a radical, in the gas"], "method": {"program": "The DFT code, in Gaussian basis sets, with all electrons and scalar relativity (X2C).", "structures": "Shapes, conformers and spins were searched with the learned potential OrbMol-v2. The lowest few of each spin were then relaxed in PBE0-D3(BJ), which also gave the harmonic vibrations. That used x2c-TZVPPall on C and H, and the energies' basis on other atoms.", "energies": "Single points on those structures, each with a search for lower electronic states, in x2c-TZVPPall (quadruple zeta from K on) with added diffuse functions, and with no counterpoise correction. Open shells are unrestricted, and so is a singlet where that lowers it. Each species has the spin that is lowest in ωB97M-V, which is the main method. ωB97M(2) is a double hybrid. Its second-order term can fail badly for a partly filled d shell, above all in the first row.", "CCSD(T)": "On restricted Hartree–Fock orbitals, in x2c-TZVPPall, plus MP2's change on going to x2c-QZVPPall with added diffuse functions. Hf to Hg instead have cc-pwCVTZ-PP and cc-pwCVQZ-PP, with core potentials. The valence is correlated, with any shells just under it, and the rest is frozen. It isn't extrapolated to a complete basis.", "thermal_terms": "An ideal gas at 1 bar, of rigid rotors with PBE0-D3(BJ)'s unscaled harmonic vibrations. The entropy of modes under about 100 cm⁻¹ is damped by Grimme's formula. Only one conformer counts, so entropies and free energies of floppy molecules are rough. All the methods share these terms, and the spin–orbit shift.", "charges_and_bond_orders": "Intrinsic charges and spin populations come from the DFT code's own form of intrinsic atomic orbitals, and bond orders are Wiberg–Mayer indices in similar orbitals.", "spin_orbit_coupling": "Its shift is that of self-consistent two-component PBE0, in a triple-zeta basis with spin–orbit core potentials on heavy atoms. A light degenerate radical has its first-order lowering instead, and a free F, Cl or Br atom has its hydride's shift plus that lowering (an atom's from the DFT code's built-in PBE atom)."}, "check_against_measurements": "On 30 measured transition metals' bond enthalpies (nearly all to F, Cl or methyl, and none of them to Zr or Hf), ωB97M-V is off by a mean of 18 kJ/mol (4.8%), and passes the marks that were set beforehand. Its changes between like molecules are 23% off, and 47 of the 49 clear ones have the right sign. The other methods' mean errors are PBE0-D3(BJ) 3.7%, r²SCAN-D4 6.2%, ωB97M(2) 5.3%, CCSD(T) 3.8% on 25. CCSD(T)'s leaves out 1 case with a free Cu atom or opposed spins, withheld by a rule made after this check showed that such values can be far off.", "check_of_the_search": "Of 139 random reactions that were searched again, with 2.5 times the effort and other random starts, 0 of 263 species and 2 of 32 saddles came out over 4 kJ/mol lower. The largest fall in a barrier was 41 kJ/mol (13%). The reaction enthalpies moved by a mean of 0.1 kJ/mol (0.04%). That leaves out 1 whose repeat hadn't ended.", "products_less_reactants": {"enthalpy_at_298_K_kJ_per_mol": {"ωB97M-V": 167.6, "PBE0-D3(BJ)": 165.0, "r²SCAN-D4": 155.1, "ωB97M(2)": 183.8, "CCSD(T)": 176.5}, "agreement": "The 5 values agree on its sign. They span 29 kJ/mol, or 17% of ωB97M-V's.", "its_parts_kJ_per_mol": {"ωB97M-V electronic energy": 183.1, "spin–orbit shift": 0.3, "PBE0-D3(BJ) zero-point energy": -20.8, "heating to 298 K": 4.9}, "PBE0-D3(BJ)_entropy_at_298_K_J_per_mol_K": 150, "ωB97M-V_Gibbs_energy_at_1_bar_kJ_per_mol": {"298 K": 123, "500 K": 91, "700 K": 60}, "D3(BJ)_dispersion's_part_of_PBE0's_value_kJ_per_mol": 13.2}, "the_broken_bond_in_PBE0-D3(BJ)": {"ligand": "Me", "distances_Å": {"W–C": 2.125}, "bond_order": 0.91, "relaxed_force_constant_N_per_m": 211, "ligand's_intrinsic_charge_e": -0.26, "ligand's_Bader_charge_e": -0.38, "electronic_energy_to_part_the_unrelaxed_fragments_kJ_per_mol": 293, "their_relaxation_afterwards_kJ_per_mol": {"the rest": -76, "the ligand": -36}}, "ceilings_on_the_rate": {"method": "A rough ceiling, as no path was searched: the equilibrium constant, times the rate at which the two products would rejoin if every collision of hard spheres 5 Å across did so, and at most kT/h. A barrier to rejoining, a change of spin or the need to line up makes the real rate lower, perhaps by powers of ten. It's the forward rate alone, in the high-pressure limit, so a small molecule at a reactor's pressure can be far slower, and a surface far faster. The rates aren't checked against measurements, and an error of 10 kJ/mol changes one 8-fold at 300 °C. The methods share their entropies, whose error can be tenfold too, and isn't in the spread.", "200 °C": {"log10_of_the_rate_per_s": {"ωB97M-V": -0.5, "PBE0-D3(BJ)": -0.3, "r²SCAN-D4": 0.8, "ωB97M(2)": -2.3, "CCSD(T)": -1.5}, "spread_across_methods_in_powers_of_ten": 3.2, "in_ωB97M-V": {"set_by": "the products' parting", "ΔH_kJ_per_mol": 168, "log10_of_the_prefactor_of_exp(−ΔH/RT)_per_s": 18.0}}, "300 °C": {"log10_of_the_rate_per_s": {"ωB97M-V": 2.7, "PBE0-D3(BJ)": 2.9, "r²SCAN-D4": 3.8, "ωB97M(2)": 1.2, "CCSD(T)": 1.9}, "spread_across_methods_in_powers_of_ten": 2.6, "in_ωB97M-V": {"set_by": "the products' parting", "ΔH_kJ_per_mol": 167, "log10_of_the_prefactor_of_exp(−ΔH/RT)_per_s": 18.0}}, "400 °C": {"log10_of_the_rate_per_s": {"ωB97M-V": 5.0, "PBE0-D3(BJ)": 5.2, "r²SCAN-D4": 5.9, "ωB97M(2)": 3.7, "CCSD(T)": 4.3}, "spread_across_methods_in_powers_of_ten": 2.2, "in_ωB97M-V": {"set_by": "the products' parting", "ΔH_kJ_per_mol": 167, "log10_of_the_prefactor_of_exp(−ΔH/RT)_per_s": 17.9}}}, "species": [{"species": "WMe5", "name": "pentamethyltungsten", "formula": "C5H15W", "spin": "doublet", "⟨S²⟩_in_ωB97M-V": 0.756, "starts_relaxed": {"by the learned potential": 16, "by DFT, until clearly higher": 1}, "in_PBE0-D3(BJ)": {"bonds_to_the_centre": [{"ligand": "Me", "count": 1, "distances_Å": {"W–C": 2.078}, "bond_order": 0.95, "relaxed_force_constant_N_per_m": 253, "ligand's_intrinsic_charge_e": -0.29}, {"ligand": "Me", "count": 4, "distances_Å": {"W–C": 2.12}, "bond_order": 0.91, "relaxed_force_constant_N_per_m": 213, "ligand's_intrinsic_charge_e": -0.27}], "angles_degrees": {"C–W–C": [80, 81, 82, 113, 114, 133]}, "centre's_charge_e": {"intrinsic": 1.35, "Bader": 1.95}, "centre's_intrinsic_spin_population": 1.07, "dipole_moment_D": 1.57, "highest_filled_level_eV": -5.06, "orbital_gap_eV": 3.84, "zero_point_energy_kJ_per_mol": 463.4, "entropy_at_298_K_J_per_mol_K": 453, "strongest_harmonic_infrared_bands_[cm⁻¹,km/mol]": [[528, 49], [551, 30], [712, 31], [3082, 73], [3114, 34]], "atoms_Å": "W 0.000 0.000 0.000; C -1.611 1.313 0.008; H -1.251 2.346 0.073; H -2.260 1.116 0.868; H -2.205 1.211 -0.907; C -0.456 -1.907 -0.805; H 0.425 -2.444 -1.169; H -1.008 -2.566 -0.131; H -1.076 -1.696 -1.689; C 1.175 0.126 -1.760; H 1.280 1.198 -1.980; H 0.719 -0.371 -2.621; H 2.188 -0.266 -1.636; C 1.767 0.823 0.845; H 1.512 1.282 1.807; H 2.220 1.577 0.193; H 2.523 0.059 1.050; C 0.152 -1.179 1.761; H 0.540 -0.634 2.625; H 0.759 -2.078 1.621; H -0.868 -1.522 1.978"}}, {"species": "WMe4", "name": "tetramethyltungsten", "formula": "C4H12W", "spin": "triplet", "⟨S²⟩_in_ωB97M-V": 2.011, "spins_tried": ["singlet", "triplet"], "electronic_energies_of_other_low_spins_over_this_one_kJ_per_mol": {"broken-symmetry singlet (a mixture of spins, with ⟨S²⟩ = 1.00 in ωB97M-V)": {"ωB97M-V": 35.4, "PBE0-D3(BJ)": 38.3, "r²SCAN-D4": 43.5, "ωB97M(2)": 33.6}}, "starts_relaxed": {"by the learned potential": 22, "by DFT, until clearly higher": 2}, "in_PBE0-D3(BJ)": {"bonds_to_the_centre": [{"ligand": "Me", "count": 4, "distances_Å": {"W–C": 2.091}, "bond_order": 0.95, "relaxed_force_constant_N_per_m": 240, "ligand's_intrinsic_charge_e": -0.31}], "angles_degrees": {"C–W–C": [109, 110]}, "centre's_charge_e": {"intrinsic": 1.24, "Bader": 1.75}, "centre's_intrinsic_spin_population": 2.01, "dipole_moment_D": 0.0, "highest_filled_level_eV": -5.1, "orbital_gap_eV": 4.29, "zero_point_energy_kJ_per_mol": 364.4, "entropy_at_298_K_J_per_mol_K": 408, "strongest_harmonic_infrared_bands_[cm⁻¹,km/mol]": [[535, 104], [658, 88], [1420, 28], [2980, 37], [3065, 84]], "atoms_Å": "W 0.000 0.000 0.000; C -1.712 -1.196 0.114; H -1.611 -1.969 0.886; H -1.907 -1.703 -0.840; H -2.599 -0.597 0.359; C 0.317 0.940 1.841; H -0.534 1.576 2.120; H 1.212 1.575 1.815; H 0.456 0.203 2.643; C 1.653 -1.193 -0.469; H 1.814 -1.965 0.294; H 1.518 -1.702 -1.432; H 2.571 -0.596 -0.535; C -0.258 1.449 -1.485; H 0.626 2.095 -1.570; H -0.427 0.988 -2.467; H -1.119 2.095 -1.269"}}, {"species": "Me", "name": "methyl radical", "formula": "CH3", "smiles": "[CH3]", "spin": "doublet", "⟨S²⟩_in_ωB97M-V": 0.753}], "run_times": ["search over shapes, conformers and spins, with the learned potential OrbMol-v2, 3 runs (4 to 21 atoms): 14 to 124 s each on 4 vCPUs (AMD EPYC).", "PBE0-D3(BJ) relaxations and vibrations, in the DFT code, 2 runs (17 to 21 atoms): 557 to 602 s each on 8 vCPUs (AMD EPYC).", "single points in four functionals, with PBE0's charges and bond orders, in the DFT code, 3 runs (17 to 21 atoms): 225 to 459 s each on 8 vCPUs (AMD EPYC).", "PBE0-D3(BJ) relaxations and vibrations, in the DFT code (4 atoms): 14 s on 4 vCPUs (Intel Xeon).", "single points in four functionals, with PBE0's charges and bond orders, in the DFT code (4 atoms): 15 s on 4 vCPUs (AMD EPYC).", "PBE0 single points without and with spin–orbit coupling, in the DFT code (21 atoms): 110 s on 8 vCPUs (AMD EPYC).", "CCSD(T) in a triple-zeta basis, and MP2 in a quadruple-zeta one, in the DFT code, 2 runs (17 to 21 atoms): 648 to 2,021 s each on 32 vCPUs (AMD EPYC).", "PBE0 single points without and with spin–orbit coupling, in the DFT code, 2 runs (4 to 17 atoms): 3 to 159 s each on 4 vCPUs (AMD EPYC).", "CCSD(T) in a triple-zeta basis, and MP2 in a quadruple-zeta one, in the DFT code, in which at least one calculation stopped for want of memory (17 atoms): 218 s on 16 vCPUs (AMD EPYC).", "CCSD(T) in a triple-zeta basis, and MP2 in a quadruple-zeta one, in the DFT code (4 atoms): 4 s on 4 vCPUs (AMD EPYC).", "PBE0-D3(BJ) single points of the two unrelaxed fragments, in the DFT code (17 atoms): 17 s on 8 vCPUs (AMD EPYC)."]}